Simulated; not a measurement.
{"property": "adsorption energy", "adsorbate": "hexyne", "adsorbate_name": "3-hexyne", "adsorbate_formula": "C6H10", "surface": "TiN(111), with a full layer of NH in the places of the next N", "series": ["Adsorption of hexyne on TiN(111), changing how the surface is ended"], "definition": "The energy of the slab with one adsorbate, less those of the relaxed clean slab and the free adsorbate, so that a negative one means binding. It has no zero-point, thermal or spin–orbit term.", "method": "Plane-wave PAW DFT, with a dipole correction and Gaussian smearing of 0.2 eV, extrapolated to none. r²SCAN+rVV10 relaxed the slabs at a cutoff of 570 eV with a shifted 2×2 mesh, and their energies are single points with a shifted 3×3 mesh. rev-vdW-DF2 and vdW-DF2 each relaxed the lowest structure and its references again, with no search of its own (so a looser form may be lower in it) and with the slab scaled to its own lattice, at 510 eV (570 for vdW-DF2). The free adsorbate is in a box, at Γ with 0.01 eV of smearing, relaxed from a conformer that the learned potential OrbMol chose. The DFT code's cutoffs are the middle of a smooth edge, and its single points have its search for lower electronic states. The slab's runs have no spin.", "slab": "The slab was cut from the bulk crystal, with 7 atomic layers, of which 4 are Ti. The lowest 3 are held at the bulk's places. A held layer of O covers its back. Its pattern was then repeated in a wider cell. Its cell has 76 Ti, 76 N, 19 H and 19 O, and one adsorbate on one side, which is 0.68 per nm².", "search": "The learned potential PET-MAD with D3 and another learned potential proposed poses from 240 starts and 48 further moves. DFT took a few steps in 10 trials, and went on to relax 4. The search was for the whole molecule, and didn't look for its reactions, whose products may lie much lower. Starts were put in contact, so a barrier may lie between the gas and a structure here.", "known_errors": "This sort of face wasn't checked against measurements. On others r²SCAN+rVV10 mostly bound small adsorbates too strongly, with mean errors of 23% for atoms, radicals and CO on bare metals, 31% for other molecules there and 41% on bare conducting compounds. Against the RPA on its own structures, on Cu, Ru, Mo and TiN, r²SCAN+rVV10 bound molecules more strongly by 0.42 eV on average (44%, in 38 cases), and atoms and radicals by 0.45 eV (12%, in 17). rev-vdW-DF2 did so by 21% and 13%. In 70 random cases, two searches that were at least as thorough as this one differed by over 0.05 eV in five (by up to 1.2 eV, or about 50%), and in a sixth only one of them found a minimum with the molecule whole. So a lower structure is missed in a few per cent or more. In 25 cases, 1.3 to 2 times the area moved the energy by 0.02 eV on average (1%), and 0.19 at most. On ten metallic faces two more held layers moved CO's and O's energies by 0.06 eV on average (2%), and by 0.13 at most.", "notes": ["The full, ordered layer is an idealised ending."], "adsorption_energy_eV": {"r²SCAN+rVV10": -0.58, "rev-vdW-DF2": -0.5, "vdW-DF2": -0.52}, "agreement": "The 3 functionals agree on the sign. They span 0.08 eV, or 14% of r²SCAN+rVV10's value.", "log10_of_the_desorption_rate_per_s": {"about": "Only an estimate, which takes the binding energy for the barrier. Its prefactor of 1e16 per second is assumed, and could be off by two or three powers of ten. Each 0.1 eV of error in the energy is about another, and r²SCAN+rVV10 mostly binds too strongly, so the true rate is probably higher, and may lie outside the range. A reaction may come first.", "150 °C": {"r²SCAN+rVV10": 9, "range_over_the_functionals": [9, 10]}, "300 °C": {"r²SCAN+rVV10": 11, "range_over_the_functionals": [11, 12]}}, "in_r²SCAN+rVV10": {"geometry": {"about": "A bond here is a distance within 0.4 Å of the sum of two covalent radii, or 0.3 Å with H.", "binding": "No atom of it is within bonding distance of the surface, and it has no ordinary hydrogen bond.", "pair_that_comes_nearest_to_a_bond_ang": {"adsorbate C to surface H": 2.5}, "height_of_its_lowest_C_over_the_outermost_N_ang": 3.23, "largest_move_in_the_slab_but_for_H_ang": {"Ti": 0.02}, "shortest_distance_to_its_periodic_images_ang": 5.76}, "parts_of_the_energy_eV": {"straining_the_slab": 0.04, "straining_the_adsorbate": 0.0, "between_its_periodic_images_without_the_slab": 0.0, "joining_the_two_in_those_shapes": -0.62}, "rVV10's_term_within_the_whole_eV": -0.41, "bader_charges_e": {"net_on_the_adsorbate's_atoms": -0.01}, "dipole_of_the_free_adsorbate_debye": 0.13, "work_function_clean_and_covered_eV": [2.49, 2.52], "other_relaxed_structures": [{"binding": "2 of its C are each bonded to 1 N of the surface. Within the slab 1 Ti–H bond formed.", "closest_bonds": ["adsorbate C (which had bonds to 2 C) to surface N (which had bonds to 1 H and 3 Ti), 1.41 Å", "adsorbate C (which had bonds to 2 C) to surface N (which had bonds to 1 H and 3 Ti), 1.42 Å"], "energy_from_the_same_zero_eV": -0.49}], "structure": {"about": "In Å, from the slab's nearest atom, with z along the outward normal.", "cell_ang": [[13.02, 0.0, 0.0], [-6.51, 11.276, 0.0], [0.0, 0.0, 34.0]], "adsorbate": ["C 1.29 -1.49 2.37", "C 1.99 -0.14 2.21", "C 3.44 -0.25 2.25", "C 4.64 -0.40 2.26", "C 6.09 -0.51 2.26", "C 6.78 0.85 2.36", "H 1.62 -2.18 1.58", "H 0.21 -1.38 2.29", "H 1.53 -1.95 3.33", "H 1.66 0.55 3.00", "H 1.70 0.31 1.26", "H 6.41 -1.15 3.09", "H 6.40 -1.01 1.34", "H 6.47 1.49 1.53", "H 7.87 0.74 2.31", "H 6.53 1.36 3.29"], "nearest_atoms_of_the_slab": ["H 0.00 0.00 0.00", "H 5.47 -2.40 0.00", "H 7.65 2.41 -0.01", "H 8.01 -0.55 0.00", "H 2.55 1.84 -0.01", "H 0.38 -2.97 0.00", "H 5.07 0.59 -0.01", "H 2.96 -1.17 -0.02", "N 0.06 0.02 -1.01", "N 2.47 1.80 -1.02", "N 5.54 -2.35 -1.01", "N 7.96 -0.57 -1.02", "N 7.61 2.40 -1.02", "N 2.82 -1.17 -1.03", "H 3.17 -4.13 0.00", "N 0.41 -2.95 -1.01", "N 5.20 0.61 -1.02", "H 4.86 3.58 0.00", "Ti 6.23 -0.77 -2.07", "H 10.35 1.21 0.00", "H 8.29 -3.54 0.00", "H -2.33 -1.77 0.00", "H -0.27 2.99 0.00", "N 3.16 -4.13 -1.02", "N 4.86 3.58 -1.01", "Ti 0.76 1.60 -2.07", "Ti 5.89 2.19 -2.08", "Ti 1.10 -1.37 -2.07"]}}, "as_the_other_functionals_relaxed_it": {"rev-vdW-DF2": {"lattice_longer_by_percent": 0.1, "distance_from_its_C_to_H_ang": 2.55}, "vdW-DF2": {"lattice_longer_by_percent": 2.5, "distance_from_its_H_to_H_ang": 2.24}}, "orbital_levels_from_the_vacuum_eV": {"about": "An empty level within 1.2 eV of the vacuum is left out.", "r²SCAN+rVV10": {"free_adsorbate": {"highest_filled": -6.05}}}, "runs_below": "They are those on the slab with its adsorbate, and any that ran out of memory. The references' had like inputs, and are left out with their warnings. The first steps were stopped after six on purpose, which the DFT code can call a failure.", "run_times": ["run in the DFT code that needed more memory, 9 runs: 30 to 431 s each on 8 vCPUs (AMD EPYC, Intel Xeon).", "relaxations with a learned potential, and not DFT (206 atoms): 65 s on one shared H100.", "search for poses with the learned potential PET-MAD-S 1.6.0 and D3 (206 atoms): 2,645 s on 16 vCPUs (AMD EPYC).", "r²SCAN+rVV10 first steps from several poses in the DFT code, 3 runs (206 atoms): 806 to 1,829 s each on 16 vCPUs (AMD EPYC).", "r²SCAN+rVV10 relaxation, 4 runs (206 atoms): 166 to 1,235 s each on 16 vCPUs (AMD EPYC, Intel Xeon).", "r²SCAN+rVV10 single point, 4 runs (206 atoms): 418 to 779 s each on 32 vCPUs (AMD EPYC, Intel Xeon).", "rev-vdW-DF2 relaxation (206 atoms): 630 s on 16 vCPUs (AMD EPYC).", "rev-vdW-DF2 single point (206 atoms): 90 s on 32 vCPUs (AMD EPYC).", "vdW-DF2 relaxation (206 atoms): 742 s on 16 vCPUs (AMD EPYC).", "vdW-DF2 single point (206 atoms): 141 s on 32 vCPUs (AMD EPYC)."]}